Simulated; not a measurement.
{"formula": "La3GaSi", "space_group": "P2_1/m", "property": "optical response and colour of a metal", "method": {"name": "r²SCAN", "program": "dft", "known_error": "In our tests on 21 metals, its reflectance near 633 nm missed the measured one by 4 percentage points in the median, but by 19 to 28 in copper, TiN and AuAl₂, and in an earlier test by 38 in VN."}, "notes": ["The spectrum is that of independent particles, without local fields or spin–orbit coupling. The free electrons' damping isn't calculated, but taken as 0.1 eV. The transitions between bands are smeared by 0.1 eV, and their lifetimes, which would smooth peaks and dips, are left out.", "A reflectance is a flat surface's at normal incidence, and the colour is that of its mirror reflection in daylight. They and ε are means over polarisations. The film is free-standing and has that mean ε, and the sunlight is AM1.5G. The sphere is far smaller than the wavelength, and a value for a range is a mean over photon energy.", "r²SCAN misplaces the f levels of La, so the transitions from or to them are unreliable.", "The lowest plasmon is taken as the first energy at which ε₁ rises through zero with an ε₂ under 2, or under 5 if that zero is sharp. The strongest peak of energy loss can lie far higher. Over 8 eV ε₁ often grazes zero, so the plasmon can be many eV wide, and another zero could have counted. Its energy hasn't been tested against measurement."], "structure": {"cell": {"a": 6.839, "b": 4.751, "c": 8.653, "beta": 90.49}, "sites": [["La", "2e", 0.2438, 0.25, 0.0481], ["La", "2e", 0.2412, 0.25, 0.4581], ["La", "2e", 0.7478, 0.25, 0.2127], ["Ga", "2e", 0.5653, 0.25, 0.7505], ["Si", "2e", 0.942, 0.25, 0.7505]], "relaxed_in": "r²SCAN", "starting_structure": "a calculated one from the Alexandria database"}, "values": {"unscreened_plasma_energy_of_free_electrons_eV": 1.68, "least_unscreened_plasma_energy_over_polarisations_eV": 1.29, "polarisation_of_plasmon_and_onset": "in the direction in which the crystal conducts best", "lowest_plasmon_eV": 12.32, "interband_onset_eV": null, "reflectance_percent": {"450 nm": 55, "550 nm": 53, "633 nm": 55, "650 nm": 56}, "permittivity_at_633_nm": {"ε1": -2.3, "ε2": 19}, "interband_ε2": {"0.5 eV": 81, "0.75 eV": 55, "1 eV": 41, "1.25 eV": 33, "1.5 eV": 26, "2 eV": 19, "3 eV": 12, "5 eV": 8.5}, "plasmonic_quality_−ε1/ε2_at_633_nm": 0.12, "colour_CIELAB": {"L*": 78, "a*": 2, "b*": -2, "C*": 2}, "sunlight_absorbed_by_an_opaque_piece_percent": 41, "daylight_through_a_10_nm_film_percent": 25, "width_of_hyperbolic_range_eV": 0.0, "absorption_of_a_small_sphere_in_water_um2_per_um3": {"400 to 700 nm": 17, "700 to 1350 nm": 4.9}, "mean_interband_ε2_from_800_to_2500_nm": 44}, "ground_state": {"method": "r²SCAN", "program": "dft", "energy_above_hull_meV_per_atom": 47, "magnetic_order": "none"}, "notes_on_the_results": {"notes": ["The free electrons' plasma energy is 1.68 eV (2.1 along a, 1.6 along c and 1.3 along b). The plasmon is given for light polarised in the direction in which the crystal conducts best. That polarisation's ε₁ first rises through zero at 4.70 eV, but with an ε₂ of 6.2 that is too damped to count as a plasmon. The lowest zero that is sharp, or has little loss, is the plasmon at 12.32 eV.", "For light polarised in the direction in which the crystal conducts best, the ε₂ of the transitions between bands is already over 1 at 0.3 eV, the lowest energy that is looked at, so no onset is given. A clear window, in which it stays under 1 just above the plasmon, is looked for only where the plasmon lies under 5 eV.", "At 633 nm, by axis, ε is −4.5 + 21i at 13° from c, −2.9 + 17i at 13° from a and 0.43 + 19i along b. Depending on the polarisation, the reflectance runs from 52 to 59%, a contrast of 7 points.", "The absorption of a small sphere of it in water has no strong, clear peak between 0.5 and 5 eV, but rises to 59 μm² per μm³ by 5 eV. The sphere's plasmon needs ε₁ near −3.5 and a small ε₂.", "From 0.44 eV to 1.74 eV, ε₁ is negative for one polarisation and positive for another, and that is the widest of several such stretches. But to count as hyperbolic it has to be larger in size than ε₂ in both, and no such range is 0.05 eV wide. Within that stretch it comes nearest at 0.84 eV, where ε is −14 + 48i at 12° from a and 17 + 39i along b."]}, "run_times": {"this_property": ["r²SCAN single point with independent-particle optics (10 atoms, 210 k-points, 105-point k-mesh for the optics, 200 bands, k·p interpolation between the k-points): 46 s on 16 vCPUs (AMD EPYC)."]}}